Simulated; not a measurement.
{"material": "amorphous SiO₂/largely crystalline HfO₂ with an oxide layer of 50% Ge and 50% Rb, at 3.6×10¹⁴ cations/cm²", "family": "thinner and thicker dipole layers between amorphous silica and largely crystalline hafnia", "design": {"dopant": "Rb", "codopant": "Ge", "share": 50, "cations": 4}, "added_cations_1e14_per_cm2": {"Ge": 1.81, "Rb": 1.81}, "method": "Learned potentials made this structure. NEP89 quenched the two films, and PET-MAD relaxed them, and then, with every mass set to 25 u, melted the middle of the stack at 5000 K, held it at 3200 K for 4.5 ps, cooled it to 1400 K in 9 ps and then to 100 K, and relaxed it. r²SCAN at 500 eV (PAW, Γ point, dipole correction) then relaxed it for up to 12 steps, towards 0.12 eV/Å. Atoms tagged 0 stayed where the potentials put them, and those tagged 2 moved as one body. The undoped stacks' and crystalline oxides' values were calculated beforehand in the DFT code, with the same PAW files. A threshold shift is the vacuum step of a blank, which is the same stack with a layer of HfO₂, less this stack's. The blank's layer has as many cations as this one. What HSE06 adds to the blank is taken from a blank with eight. No cell was tested for whether bonds still join the silica to the hafnia.", "check_against_measurements": "At this dose the method failed its check. With La, Al and Y, mean shifts from the blank were 0.165 V off, where predicting no shift gives 0.166, though the three came out in the measured order. From the stack with no layer, which wasn't the check's zero, they were 0.05 V off. The measured values were interpolated or scaled from other doses, and the other elements and quantities are unchecked at this one. No measured shift was compared for Ge. No measured shift was compared for Rb.", "limits": "There is no silicon channel, gate metal or fixed charge, and the layer was put at the interface by hand. The potentials have no explicit long-range electrostatics. PET-MAD's energies favour large dipoles more than r²SCAN's do, so it probably exaggerates differences between layers. The slab's free faces can set its gap. The melt's height is fixed by an assumed volume for each oxide, which the added thickness mostly repeats.", "note": "This is one small glass. Its step scatters from glass to glass by 0.6 to 1.2 V, depending on the layer, so only the mean of many is a prediction. A state's shares are as the DFT code divides it among the atoms, and another division would give other shares.", "zero_of_the_shifts": "The blank only adds HfO₂ to HfO₂, which should shift nothing, yet its vacuum step lies 0.21 ± 0.05 V from that of the stack with no layer, for an unknown cause. So the zero of these shifts is unsure by about that much, and those from the blank were mostly more negative than the measured ones.", "threshold_shift_of_all_cells_V": {"mean": -0.811, "standard_error": 0.086, "cells": 125, "mean_from_the_stack_with_no_layer": -0.596}, "r2SCAN": {"vacuum_step_hafnia_less_silica_eV": -0.575, "slab_gap_eV": 3.552, "highest_filled_state_shares": {"O": 0.92, "Si": 0.0, "Hf": 0.08, "Ge": 0.0, "Rb": 0.0}, "lowest_empty_state_shares": {"O": 0.61, "Si": 0.06, "Hf": 0.0, "Ge": 0.33, "Rb": 0.0}, "threshold_shift_V": -0.828, "largest_force_left_eV_per_angstrom": 0.114, "dopants": {"Ge": {"effective_coordination_number": 3.41, "oxygen_bond_angstrom": 1.711, "share_of_its_oxygens_on_Si": 0.71, "share_of_its_oxygens_on_Hf": 0.14}, "Rb": {"effective_coordination_number": 5.73, "oxygen_bond_angstrom": 3.056, "share_of_its_oxygens_on_Si": 0.43, "share_of_its_oxygens_on_Hf": 0.71}}, "Si_O_Si_bridges": 43, "oxygens_on_one_Si": 10, "O_O_bonds": 0}, "structure_from_the_learned_potentials": {"cell_angstrom": [10.5, 10.5, 28.0], "elements": "O O O Si O Si Si Si Si O O O Si O O Si O O Si O Si O O Si O Si O Si O Si O O O O O Si O O Si O Si O O O O O O Si O O O O O O O Si O Si Si Si Si O Si O O O O O Si O O O O Hf O Hf Hf O O O O O O O O O Hf Hf O O O Hf O Hf O O O O Hf O Hf O O O Hf O Hf Hf O O O O Hf Hf Hf O Hf Hf O Hf O O O Hf Hf Hf O O O Hf O Hf O O O O O O O O Hf O O O O O O O O Ge Rb Rb Ge", "tags": "101001111001011111000011000010001111110101010010000100011110101101010100221221221222211121211122222122112111212212211112111122121221112121111222111111111", "positions_angstrom": [[1.696, 7.595, 10.425], [8.64, 5.703, 7.569], [2.117, 9.758, 9.068], [5.654, 4.928, 6.759], [6.681, 10.021, 8.869], [5.909, 0.913, 9.157], [1.969, 2.271, 14.176], [10.42, 5.79, 12.24], [1.538, 6.049, 10.019], [6.353, 4.644, 8.206], [8.553, 8.902, 7.451], [1.243, 1.175, 15.153], [1.719, 0.686, 8.55], [8.38, 1.28, 12.003], [9.758, 7.053, 11.451], [9.06, 10.418, 11.418], [4.623, 0.466, 10.016], [0.103, 0.026, 11.825], [2.967, 1.622, 5.981], [2.766, 3.223, 5.67], [8.082, 9.222, 8.948], [2.188, 3.916, 8.039], [7.88, 7.845, 9.77], [1.39, 0.962, 11.493], [8.873, 7.211, 5.422], [7.969, 4.474, 8.416], [9.904, 9.843, 5.41], [2.728, 4.519, 6.624], [1.421, 2.139, 12.596], [0.227, 0.651, 5.951], [0.451, 7.987, 6.792], [4.494, 1.259, 5.488], [6.96, 3.693, 11.97], [9.067, 10.199, 9.802], [8.342, 4.63, 9.968], [2.726, 8.34, 9.414], [1.4, 1.541, 9.924], [7.304, 6.37, 11.827], [8.563, 2.838, 6.028], [2.639, 10.463, 11.636], [8.208, 5.837, 5.998], [6.801, 1.842, 10.13], [2.876, 1.287, 7.575], [5.976, 1.658, 12.861], [8.455, 3.114, 7.642], [5.592, 3.574, 5.894], [3.545, 1.773, 14.022], [9.53, 8.482, 6.238], [0.432, 0.506, 7.567], [6.58, 5.996, 5.951], [1.726, 0.815, 5.289], [0.759, 6.28, 13.505], [4.114, 5.325, 6.885], [0.811, 6.047, 8.578], [7.326, 1.817, 5.613], [8.26, 7.63, 11.332], [8.894, 7.025, 14.326], [4.085, 9.945, 11.14], [10.411, 6.766, 14.845], [1.43, 6.865, 7.326], [6.976, 2.092, 11.716], [1.761, 5.754, 6.175], [7.934, 4.862, 11.528], [0.889, 5.107, 11.137], [8.563, 4.352, 5.342], [0.59, 8.107, 15.419], [5.712, 1.647, 7.726], [4.058, 8.528, 10.312], [5.797, 2.002, 6.156], [8.258, 9.11, 12.034], [2.737, 7.598, 7.956], [9.898, 2.016, 5.647], [8.227, 2.977, 20.898], [9.701, 9.976, 22.282], [4.857, 9.811, 12.554], [9.702, 2.976, 22.282], [1.863, 8.226, 21.179], [4.765, 5.042, 18.292], [0.496, 4.724, 22.65], [2.976, 6.476, 20.895], [1.731, 3.723, 14.793], [5.697, 6.478, 20.701], [8.555, 1.227, 22.711], [3.304, 4.726, 22.709], [8.225, 6.479, 20.899], [4.645, 8.102, 18.009], [3.797, 3.14, 18.703], [1.172, 8.442, 17.263], [0.496, 8.226, 22.653], [5.559, 0.146, 15.191], [5.696, 9.976, 20.701], [3.766, 9.87, 18.808], [2.655, 3.021, 17.108], [8.693, 6.456, 18.698], [0.45, 2.975, 20.694], [5.744, 1.226, 22.658], [2.978, 2.976, 20.894], [8.556, 8.228, 22.711], [4.45, 2.975, 22.285], [2.693, 1.236, 19.046], [7.114, 1.227, 21.186], [3.303, 1.227, 22.708], [2.183, 6.479, 17.152], [0.127, 10.313, 17.631], [7.115, 4.727, 21.185], [6.179, 4.802, 15.287], [3.508, 6.532, 18.645], [8.827, 9.809, 18.548], [0.447, 9.975, 20.696], [2.3, 4.704, 19.064], [0.448, 6.476, 20.696], [8.557, 4.729, 22.71], [5.93, 9.349, 16.632], [7.112, 8.227, 21.188], [1.866, 4.724, 21.179], [0.179, 2.653, 17.566], [1.129, 4.531, 17.103], [1.548, 1.21, 17.11], [7.518, 4.648, 19.103], [4.447, 9.976, 22.286], [9.992, 7.929, 18.245], [4.414, 2.974, 10.116], [10.066, 4.952, 18.471], [7.167, 6.492, 15.162], [1.864, 1.226, 21.179], [9.701, 6.476, 22.282], [7.61, 8.219, 19.161], [5.745, 4.725, 22.655], [8.066, 3.172, 16.995], [4.448, 6.475, 22.285], [5.7, 2.975, 20.701], [6.414, 4.242, 17.216], [5.827, 7.83, 15.273], [8.323, 1.197, 19.1], [3.303, 8.226, 22.707], [2.27, 8.253, 19.129], [0.496, 1.227, 22.65], [7.846, 9.683, 16.865], [7.573, 6.268, 17.059], [5.355, 2.674, 17.667], [9.02, 3.08, 18.665], [2.975, 9.976, 20.895], [8.224, 9.977, 20.898], [5.744, 8.226, 22.66], [9.234, 4.718, 12.494], [2.649, 9.908, 17.091], [10.416, 5.568, 15.909], [5.313, 0.12, 18.032], [3.09, 5.516, 9.984], [3.304, 3.902, 9.399], [3.71, 5.323, 13.742], [8.707, 1.297, 15.036], [4.854, 0.662, 13.731]]}, "structure_after_r2SCAN": {"cell_angstrom": [10.5, 10.5, 28.0], "elements": "O O O Si O Si Si Si Si O O O Si O O Si O O Si O Si O O Si O Si O Si O Si O O O O O Si O O Si O Si O O O O O O Si O O O O O O O Si O Si Si Si Si O Si O O O O O Si O O O O Hf O Hf Hf O O O O O O O O O Hf Hf O O O Hf O Hf O O O O Hf O Hf O O O Hf O Hf Hf O O O O Hf Hf Hf O Hf Hf O Hf O O O Hf Hf Hf O O O Hf O Hf O O O O O O O O Hf O O O O O O O O Ge Rb Rb Ge", "tags": "101001111001011111000011000010001111110101010010000100011110101101010100221221221222211121211122222122112111212212211112111122121221112121111222111111111", "positions_angstrom": [[1.729, 7.567, 10.43], [8.64, 5.703, 7.569], [2.095, 9.744, 9.058], [5.654, 4.928, 6.759], [6.681, 10.021, 8.869], [5.918, 0.924, 9.16], [2.209, 1.967, 14.234], [10.479, 5.613, 12.197], [1.571, 6.025, 9.998], [6.353, 4.644, 8.206], [8.553, 8.902, 7.451], [1.5, 0.781, 15.101], [1.719, 0.686, 8.55], [8.498, 1.284, 11.95], [9.851, 6.97, 11.531], [9.152, 10.406, 11.387], [4.636, 0.456, 10.01], [0.192, 0.003, 11.802], [2.967, 1.622, 5.981], [2.766, 3.223, 5.67], [8.082, 9.222, 8.948], [2.188, 3.916, 8.039], [7.966, 7.845, 9.802], [1.512, 0.9, 11.507], [8.873, 7.211, 5.422], [7.969, 4.474, 8.416], [9.904, 9.843, 5.41], [2.728, 4.519, 6.624], [1.634, 2.018, 12.662], [0.227, 0.651, 5.951], [0.451, 7.987, 6.792], [4.494, 1.259, 5.488], [6.949, 3.656, 11.954], [9.095, 10.196, 9.777], [8.349, 4.615, 9.958], [2.729, 8.336, 9.406], [1.475, 1.524, 9.953], [7.395, 6.341, 11.848], [8.563, 2.838, 6.028], [2.721, 10.352, 11.632], [8.208, 5.837, 5.998], [6.832, 1.816, 10.141], [2.876, 1.287, 7.575], [6.134, 1.516, 12.887], [8.455, 3.114, 7.642], [5.592, 3.574, 5.894], [3.779, 1.496, 14.083], [9.53, 8.482, 6.238], [0.432, 0.506, 7.567], [6.58, 5.996, 5.951], [1.726, 0.815, 5.289], [0.926, 5.856, 13.456], [4.114, 5.325, 6.885], [0.811, 6.047, 8.578], [7.326, 1.817, 5.613], [8.372, 7.592, 11.356], [9.166, 6.671, 14.39], [4.166, 9.876, 11.105], [10.681, 6.342, 14.857], [1.43, 6.865, 7.326], [7.058, 2.049, 11.723], [1.761, 5.754, 6.175], [7.944, 4.813, 11.518], [0.885, 4.997, 11.009], [8.563, 4.352, 5.342], [0.994, 7.644, 15.345], [5.712, 1.647, 7.726], [4.105, 8.496, 10.228], [5.797, 2.002, 6.156], [8.4, 9.083, 12.046], [2.737, 7.598, 7.956], [9.898, 2.016, 5.647], [8.618, 2.361, 20.82], [10.092, 9.36, 22.205], [5.005, 9.666, 12.462], [10.094, 2.36, 22.205], [2.255, 7.61, 21.102], [5.138, 4.456, 18.212], [0.888, 4.108, 22.572], [3.368, 5.86, 20.817], [1.955, 3.381, 14.956], [6.089, 5.862, 20.623], [8.947, 0.611, 22.633], [3.696, 4.11, 22.631], [8.616, 5.863, 20.821], [4.988, 7.544, 17.91], [4.154, 2.551, 18.601], [1.515, 7.859, 17.225], [0.887, 7.61, 22.575], [5.853, -0.284, 15.083], [6.088, 9.36, 20.624], [4.105, 9.276, 18.74], [2.997, 2.407, 17.036], [9.037, 5.851, 18.623], [0.841, 2.359, 20.617], [6.136, 0.61, 22.58], [3.37, 2.36, 20.816], [8.947, 7.612, 22.634], [4.842, 2.359, 22.207], [3.026, 0.633, 18.969], [7.505, 0.611, 21.109], [3.695, 0.611, 22.63], [2.582, 5.895, 17.05], [0.45, 9.717, 17.55], [7.507, 4.111, 21.107], [6.505, 4.286, 15.215], [3.886, 5.935, 18.568], [9.143, 9.199, 18.457], [0.839, 9.359, 20.618], [2.676, 4.119, 18.975], [0.839, 5.86, 20.618], [8.948, 4.113, 22.632], [6.203, 8.871, 16.517], [7.503, 7.611, 21.11], [2.257, 4.108, 21.102], [0.53, 2.072, 17.527], [1.46, 3.978, 17.021], [1.871, 0.631, 17.06], [7.871, 4.039, 19.019], [4.839, 9.36, 22.208], [10.334, 7.341, 18.186], [4.454, 2.948, 10.047], [10.405, 4.35, 18.418], [7.44, 5.999, 15.137], [2.256, 0.61, 21.101], [10.092, 5.86, 22.204], [7.962, 7.612, 19.085], [6.136, 4.109, 22.577], [8.421, 2.572, 16.909], [4.84, 5.859, 22.207], [6.091, 2.359, 20.623], [6.776, 3.662, 17.119], [6.07, 7.316, 15.199], [8.658, 0.585, 19.019], [3.694, 7.61, 22.629], [2.637, 7.644, 19.051], [0.887, 0.611, 22.572], [8.126, 9.108, 16.78], [7.875, 5.71, 17.007], [5.687, 2.107, 17.522], [9.362, 2.48, 18.59], [3.367, 9.36, 20.818], [8.616, 9.361, 20.821], [6.135, 7.61, 22.582], [9.263, 4.576, 12.431], [2.98, 9.326, 17.011], [10.698, 5.175, 15.951], [5.628, -0.42, 17.968], [3.128, 5.511, 9.957], [3.324, 3.894, 9.388], [3.825, 5.389, 14.144], [9.044, 0.67, 14.966], [5.092, 0.419, 13.73]]}, "run_times": ["melt and quench of 2 cells with the learned potential PET-MAD, 64 runs (153 atoms): 1,929 to 5,661 s each on 4 vCPUs (AMD EPYC, Intel Xeon).", "r²SCAN relaxation, 128 runs (153 atoms): 96 to 841 s each on 16 vCPUs (AMD EPYC, Intel Xeon).", "HSE06 single point, 4 runs (153 atoms): 446 to 728 s each on 16 vCPUs (AMD EPYC, Intel Xeon)."]}